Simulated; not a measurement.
{"step": "CCHCHCHC* + O* → CCHCHCC* + OH*", "face": "Ir(211)", "about": "Part of a network of reactions for the thermal atomic layer deposition of Ir on itself. The slab was cut from the crystal at rev-vdW-DF2's lattice (a = 3.859 Å), and is 8.5 Å thick, with its lowest 50% of atoms held. It has (111) terraces three atoms wide, between (100) steps. In rev-vdW-DF2's tests of this slab with Cl, CO and an adatom, a finer k-mesh than the energies' moved an energy of adsorption by up to 0.008 eV (0.4%), a wider cell (where the site was the same) by 0.009 eV (0.5%), and more held layers by 0.02 eV (1.2%), where the percentages are of those energies' mean size.", "method": "Plane-wave PAW DFT in our DFT code. rev-vdW-DF2 made the structures and vibrations, from starts that learned potentials proposed, and r²SCAN+rVV10, optB88-vdW and RPBE are single points on those structures. optB88-vdW is close kin to rev-vdW-DF2, so their agreement shows little, and RPBE has no dispersion, so it binds large fragments too weakly. A star marks what is adsorbed. Each fragment is alone in its cell on a clean face, where a film that grows is crowded and rough. Energies are electronic, with no zero-point energy unless they say so. The slab is Ir72, with its lowest 36 atoms held, in a cell of 1.09 nm² by 25 Å, with a dipole correction. Its k-mesh is 2×2 shifted for structures and 3×3 shifted for energies, which are extrapolated from a Gaussian smearing of 0.2 eV. Each energy had a search for lower electronic states. rev-vdW-DF2's also tested for a magnet, and the other methods have spin only where it found one. Wavenumbers are with the slab held still, so by the reduced mass the stretch of a bond to one of its atoms is too low, by up to about half where that atom is much the lighter. Reactants and products are each at their lowest found, and apart, from runs that aren't among those timed here. Atoms count as bonded within 1.22 times the sum of their covalent radii plus 0.1 Å, and hollows of different stacking aren't told apart.", "search": "The learned potential PET-MAD began 18 scans and 40 guesses with the bonds half made, and refined the lowest, which it also tried at 24 other places. Another learned potential climbed from 32 copies of the lowest tops. DFT tried 3 of the lowest paths, and a lower one may exist. Moves between sites and conformers are taken to be faster than the step. One calculator jumped between all these structures, which is the likely cause of any warning on its trajectory's energy.", "known_errors": ["Against 15 barriers of small molecules on Ru, Rh, Ir and NiAl, derived from measurements (three are those of functionals that match molecular beams, one of them RPBE), the mean absolute error was 0.41 eV (46% of the mean size) in rev-vdW-DF2, 0.50 (55%) in r²SCAN+rVV10, 0.35 (39%) in optB88-vdW and 0.16 (18%) in RPBE. On average rev-vdW-DF2 put the 7 from the gas 0.56 eV (77%) too low, the 5 splittings on the surface 0.29 eV (31%) too low and the 3 recombinations 0.28 eV (22%) too high. In rev-vdW-DF2, 29 differences between them of over 0.2 eV (0.87 on average) were 58% off, and 86% had the right sign. So rev-vdW-DF2 missed our pass mark (0.2 eV and 25%, with differences under 50% off and 85% right in sign). RPBE met it. Trends between faces are barely tested. No measured case had a halogen, a precursor or a large ligand, or was on Mo or a silicide.", "A random 162 steps were searched again on PET-MAD alone, about three times as hard and from another seed. In rev-vdW-DF2 its top was over 0.1 eV lower (about 14% of a typical barrier) in 24, and that much higher in 11. Only 10 of the lower ones were converged saddles that lead to the products, and those were at most 0.5 eV lower.", "As a test of the program alone, VASP made r²SCAN+rVV10 single points on the same structures for 1099 steps of smaller fragments without spin. Its barriers differed from our DFT code's by a mean 0.004 eV (0.6% of their mean size), and by at most 0.03."], "outcome": "The top is a saddle that was converged on DFT's forces, with a negative curvature along its mode. DFT relaxations from its two sides gave the structures before and after it. Those could stop at 0.05 eV/Å, so either may be a shelf and no true minimum.", "top_above_the_reactants_eV": {"rev-vdW-DF2": 1.89, "r²SCAN+rVV10": 1.94, "optB88-vdW": 1.77, "RPBE": 1.64, "range": "0.30 eV, 17% of their mean size (0.17 eV without RPBE)"}, "reaction_energy_eV": {"rev-vdW-DF2": 0.27, "r²SCAN+rVV10": 0.12, "optB88-vdW": 0.36, "RPBE": 0.16, "range": "0.24 eV, 105% of their mean size (0.24 eV without RPBE)", "signs": "agree"}, "rates": {"about": "By transition-state theory, at kT/h over the highest in free energy of the top and the two sides, with no tunnelling, diffusion or count of equivalent paths. Where two fragments meet, a constant is per site, and is to be multiplied by both coverages. The adsorbate's atoms vibrate harmonically on a rigid slab, with imaginary modes and those under 50 cm⁻¹ raised to that, which understates the entropy of what is loosely bound.", "°C": [200, 300, 400], "forward": {"rev-vdW-DF2_zero_point_change_to_the_top_eV": -0.04, "rev-vdW-DF2_prefactor_over_the_top_at_300_°C_per_s": "5.7e+13", "log10_rate_constant_per_s": {"rev-vdW-DF2": [-6.0, -2.4, 0.1], "r²SCAN+rVV10": [-6.6, -2.9, -0.4], "optB88-vdW": [-4.7, -1.4, 0.9], "RPBE": [-3.4, -0.3, 1.9], "range": [3.2, 2.6, 2.3], "range_without_RPBE": [1.9, 1.5, 1.3]}}, "backward": {"rev-vdW-DF2_zero_point_change_to_the_top_eV": -0.05, "rev-vdW-DF2_prefactor_over_the_top_at_300_°C_per_s": "3.7e+13", "log10_rate_constant_per_s": {"rev-vdW-DF2": [-3.2, -0.2, 1.9], "r²SCAN+rVV10": [-5.4, -2.0, 0.4], "optB88-vdW": [-1.0, 1.6, 3.5], "RPBE": [-1.8, 0.9, 2.9], "range": [4.4, 3.6, 3.1], "range_without_RPBE": [4.4, 3.6, 3.1]}}}, "in_rev-vdW-DF2": {"apart": {"CCHCHCHC*": "C to 3 Ir (×2); C to 1 Ir (×2)", "O*": "O to 2 Ir", "CCHCHCC*": "C to 3 Ir (×2); C to 2 Ir; C to 1 Ir (×2)", "OH*": "O to 2 Ir"}, "along_the_path": {"before": {"eV_against_the_top_on_the_structures_mesh": -1.6, "parting_C2–H3_Å": 1.09, "forming_H3–O9_Å": 2.44, "bonded": "C to 3 Ir (×2); O to 2 Ir"}, "top": {"eV_against_the_top_on_the_structures_mesh": 0.0, "parting_C2–H3_Å": 2.67, "forming_H3–O9_Å": 0.98, "bonded": "C to 3 Ir (×2); O to 2 Ir"}, "after": {"eV_against_the_top_on_the_structures_mesh": -0.16, "parting_C2–H3_Å": 3.13, "forming_H3–O9_Å": 0.98, "bonded": "C to 3 Ir (×2); C to 1 Ir; O to 2 Ir"}}, "at_the_top": {"bonds_to_the_slab_Å": {"C1–Ir(s)": [2.0, 2.09, 2.21], "C8–Ir(s)": [1.96, 2.03, 2.13], "O9–Ir(s)": [2.1, 2.11]}, "own_bonds_Å": {"C1–C2": 1.3, "C2–C4": 1.37, "C4–H5": 1.09, "C4–C6": 1.4, "C6–H7": 1.09, "C6–C8": 1.42, "H3–O9": 0.98}, "bader_charge_e": -1.11, "bader_charges_e": {"C1": -0.3, "C2": -0.22, "H3": 0.56, "C4": 0.08, "H5": 0.07, "C6": 0.01, "H7": 0.07, "C8": -0.41, "O9": -0.98}, "work_function_eV": {"clean": 5.53, "with_it": 4.85}, "d_band_centre_of_the_bonded_atoms_when_clean_eV": -2.05, "largest_move_of_a_slab_atom_Å": 0.18, "wavenumbers_cm-1": "96i 114 119 215 252 285 313 350 371 424 428 469 511 689 721 744 772 848 1029 1097 1155 1342 1353 1685 3064 3080 3534", "structure_Å": "C1 0.00 0.00 0.40; C2 -0.22 0.42 1.61; H3 -0.35 -2.23 1.80; C4 0.07 1.22 2.69; H5 0.09 0.82 3.71; C6 0.42 2.55 2.42; H7 0.72 3.23 3.22; C8 0.44 3.01 1.08; O9 -0.91 -3.01 1.58; Ir(s) -0.76 -0.66 -1.33; Ir(s) -0.41 1.95 -0.57; Ir(s) 1.80 0.16 -0.66; Ir(s) -0.11 4.60 0.07; Ir(s) 2.18 2.80 0.07; Ir(s) -0.03 -4.15 0.05; Ir(s) -2.25 -2.44 0.05"}}, "run_times": ["a search for a fragment's poses with the learned potential PET-MAD (80 atoms): 399 s on 16 vCPUs (AMD EPYC).", "a search for a step's saddles with the learned potential PET-MAD (81 atoms): 1,251 s on 16 vCPUs (AMD EPYC).", "rev-vdW-DF2 search for a saddle and its ends in our DFT code, with the learned potential PET-MAD choosing the steps, 2 runs (81 atoms): 825 to 10,351 s each on 16 vCPUs (Intel Xeon).", "rev-vdW-DF2 relaxation of a slab in our DFT code (72 atoms): 37 s on 16 vCPUs (AMD EPYC).", "rev-vdW-DF2 single point on a slab in our DFT code, with a search for lower electronic states, 3 runs (72 to 81 atoms): 23 to 466 s each on 16 vCPUs (AMD EPYC).", "r²SCAN+rVV10 single point on a slab in our DFT code, with a search for lower electronic states, 2 runs (72 to 81 atoms): 120 to 294 s each on 16 vCPUs (AMD EPYC, Intel Xeon).", "optB88-vdW single point on a slab in our DFT code, with a search for lower electronic states, 2 runs (72 to 81 atoms): 48 to 69 s each on 16 vCPUs (AMD EPYC).", "RPBE single point on a slab in our DFT code, with a search for lower electronic states, 2 runs (72 to 81 atoms): 37 to 61 s each on 16 vCPUs (AMD EPYC).", "searches for saddles and their ends with a learned potential, and not DFT (81 atoms): 49 s on one shared H100.", "rev-vdW-DF2 force constants of an adsorbate by finite differences in our DFT code, 2 runs (81 atoms): 521 to 794 s each on 16 vCPUs (AMD EPYC, Intel Xeon)."]}